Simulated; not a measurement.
{"formula": "Co2B", "space_group": "I4/mcm", "property": "dilute substitutional solute", "of": {"solute": "N", "on_the_site_of": "B"}, "method": {"name": "r²SCAN supercell, relaxed in a fixed cell and corrected for its strain", "program": "dft", "known_error": "In pure non-magnetic metals, plain r²SCAN missed 22 measured heats of solution by 0.13 eV on average and up to 0.5, 32 changes of volume by 0.6 Å³ and up to 3.8, with transition metals' the worst, and 18 bindings with a vacancy by 0.07 eV and up to 0.2, and all three heats at saturation were 0.3 to 0.7 eV too high; no compound was checked; no magnet was checked in this functional."}, "notes": ["One atom of N took the place of one of B in a ferromagnetic supercell of 96 atoms that repeats every 9.8 Å, and the atoms were relaxed in the fixed cell.", "No site between the atoms was calculated. Each relaxation kept its starting symmetry, so a lower form with less would have been missed. Zero-point motion and the entropy of vibrations are left out.", "The remaining notes are on the crystal's structure and ground state.", "r²SCAN puts the magnetic metals Cr, Fe and Co too low in energy beside many of their compounds, so one that has been made can seem unstable, most of all where that element is among its competing phases.", "r²SCAN can give a metal moments that are too large, or that the real one lacks, and can choose the wrong order."], "values": {"replaces": "B", "heat_of_solution_from_its_element_eV": 2.2, "chemical_potential_of_the_replaced_atom_for_that_heat_from_its_element_eV": -0.57, "heat_of_solution_at_saturation_eV": 4.39, "change_of_volume_Å3_per_solute_atom": 0.3, "solute_moment_μB": 0.1}, "structure": {"cell": {"a": 4.92, "c": 4.26}, "sites": [["Co", "8h", 0.1689, 0.6689, 0], ["B", "4a", 0, 0, 0.25]], "relaxed_in": "r²SCAN", "starting_structure": "a measured one from the Crystallography Open Database"}, "ground_state": {"method": "r²SCAN", "program": "dft", "energy_above_hull_meV_per_atom": 9, "magnetic_order": "ferromagnetic"}, "notes_on_the_results": {"notes": ["Its heat of solution on B is 2.20 eV, counted from N₂ molecules. That is for the growth of the host that favours the solute most, with a chemical potential, counted from the element at 0 K, of −0.57 eV for B, in equilibrium with elemental Co. At saturation the heat on B is 4.39 eV, with chemical potentials, counted from the elements at 0 K, of −2.19 eV for N and −0.57 eV for B, in equilibrium with elemental Co and solid BN from the Materials Project. The higher that is, the less dissolves there. The other elements' sites weren't calculated, and may be cheaper.", "Relaxing moves the nearest atoms: 8 Co by 0.02 Å inwards on average; 2 B by 0.23 Å outwards on average. By the cell's stress and the host's bulk modulus, each atom of N would swell the crystal by 0.3 Å³, or 4% of a mean atom's volume. The N has a moment of 0.11 μB, along the host's. It leaves the crystal's net moment as it is."]}, "run_times": {"this_property": ["Choice of a supercell: 2 s on 16 vCPUs (Intel Xeon).", "r²SCAN single point, 4 runs (spin-polarised): from 36 s (6 atoms, 3,200 k-points) to 7.4 min (96 atoms, 200 k-points) on 16 vCPUs (AMD EPYC), summing to 9.7 min.", "r²SCAN relaxation in a fixed cell, 2 runs (96 atoms, 16 k-points, spin-polarised): 98 s (4 steps) and 2.0 min (5 steps) on 16 vCPUs (AMD EPYC).", "Together these used 3.6 vCPU-hours.", "Its runs, timed or not, include those on the perfect crystal, but not any shared ones behind its elements' energies and its competing phases."]}}